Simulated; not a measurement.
{"formula": "SrAlSb2", "space_group": "C2/c", "property": "electric field gradients and quadrupole couplings", "method": {"name": "r²SCAN+rVV10", "program": "dft", "known_error": "In our tests on 74 crystals, 83 quadrupole couplings of various elements lay typically 10% from the measured ones, and within 25% four times in five, though small ones can be far off."}, "notes": ["The gradients are for atoms at rest. Vzz is the tensor's principal value of largest size. A coupling is the size of eQVzz/h, for the isotope's tabulated quadrupole moment Q (Stone, IAEA, INDC(NDS)-0833, 2021). A site's number counts its element's sites in the structure's order.", "Spin–orbit coupling is left out, which can move the gradients at and beside Sb. In our tests it moved some heavy elements' by next to nothing, and Bi's in Bi₂Se₃ by over half.", "The remaining notes are on the crystal's structure and ground state.", "Without spin–orbit coupling, a narrow gap in r²SCAN+rVV10 of a compound of Sb, Te, Hg or Tl can be too wide as well as too narrow."], "caution": "Some of these results are doubtful; see the notes after them.", "structure": {"cell": {"a": 11.101, "b": 12.896, "c": 15.369, "beta": 109.96}, "sites": [["Sr", "8f", 0.0262, 0.2067, 0.3825], ["Sr", "8f", 0.2056, 0.4613, 0.1311], ["Al", "8f", 0.0616, 0.1551, 0.6455], ["Al", "8f", 0.1752, 0.4088, 0.8338], ["Sb", "4e", 0, 0.4433, 0.25], ["Sb", "4e", 0, 0.9794, 0.25], ["Sb", "8f", 0.119, 0.2881, 0.9587], ["Sb", "8f", 0.138, 0.0269, 0.5377], ["Sb", "8f", 0.2444, 0.292, 0.7155]], "relaxed_in": "r²SCAN+rVV10", "starting_structure": "a calculated one from the Alexandria database"}, "values": {"sites": {"Sr1": {"Vzz_1e21_V_per_m2": 4.72, "asymmetry": 0.49, "isotope": "87Sr", "quadrupole_coupling_size_MHz": 34.8, "highest_NQR_line_MHz": 5.69}, "Sr2": {"Vzz_1e21_V_per_m2": 5.26, "asymmetry": 0.52, "isotope": "87Sr", "quadrupole_coupling_size_MHz": 38.8, "highest_NQR_line_MHz": 6.32}, "Al1": {"Vzz_1e21_V_per_m2": -1.37, "asymmetry": 0.47, "isotope": "27Al", "quadrupole_coupling_size_MHz": 4.84, "highest_NQR_line_MHz": 1.4}, "Al2": {"Vzz_1e21_V_per_m2": 1.95, "asymmetry": 0.21, "isotope": "27Al", "quadrupole_coupling_size_MHz": 6.92, "highest_NQR_line_MHz": 2.06}, "Sb1": {"Vzz_1e21_V_per_m2": -20.0, "asymmetry": 0.81, "Vzz_axis": "at 85° to its shortest bond (to Al)", "isotope": "121Sb", "quadrupole_coupling_size_MHz": 262, "highest_NQR_line_MHz": 71.5}, "Sb2": {"Vzz_1e21_V_per_m2": -20.1, "asymmetry": 0.03, "Vzz_axis": "at 89° to its shortest bond (to Al)", "isotope": "121Sb", "quadrupole_coupling_size_MHz": 264, "highest_NQR_line_MHz": 79.0}, "Sb3": {"Vzz_1e21_V_per_m2": 34.9, "asymmetry": 0.26, "Vzz_axis": "towards a neighbouring Sb", "isotope": "121Sb", "quadrupole_coupling_size_MHz": 459, "highest_NQR_line_MHz": 136}, "Sb4": {"Vzz_1e21_V_per_m2": 39.8, "asymmetry": 0.3, "Vzz_axis": "towards a neighbouring Sb", "isotope": "121Sb", "quadrupole_coupling_size_MHz": 523, "highest_NQR_line_MHz": 154}, "Sb5": {"Vzz_1e21_V_per_m2": 12.3, "asymmetry": 0.55, "Vzz_axis": "at 48° to its shortest bond (to Al)", "isotope": "121Sb", "quadrupole_coupling_size_MHz": 161, "highest_NQR_line_MHz": 45.8}}}, "ground_state": {"method": "r²SCAN+rVV10", "program": "dft", "energy_above_hull_meV_per_atom": 102, "magnetic_order": "none"}, "notes_on_the_results": {"notes": ["By Löwdin's projections, Sb2's p orbital along the axis of Vzz holds 1.44 electrons, and the two across it 1.20 each on average; Sb3's p orbital along the axis of Vzz holds 0.97 electrons, and the two across it 1.31 each on average; Sb4's p orbital along the axis of Vzz holds 0.94 electrons, and the two across it 1.31 each on average. These counts move charge from anions to cations, so they compare only between sites with like neighbours, and to about 0.03 electron. In our tests such counts followed large changes of a gradient, but not always those of about 10%.", "Where the asymmetry is near 1, Vzz's sign and axis say little."]}, "run_times": {"this_property": ["r²SCAN+rVV10 single point with electric field gradients (32 atoms, 45 k-points): 35 s on 16 vCPUs (Intel Xeon).", "r²SCAN+rVV10 single point (32 atoms, 45 k-points): 53 s on 16 vCPUs (Intel Xeon).", "Together these used 23 vCPU-minutes."]}}